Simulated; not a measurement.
{"formula": "BaCaCuGe3", "space_group": "Fmmm", "property": "electric field gradients and quadrupole couplings", "method": {"name": "r²SCAN", "program": "dft", "known_error": "In our tests on 74 crystals, 83 quadrupole couplings of various elements lay typically 10% from the measured ones, and within 25% four times in five, though small ones can be far off."}, "notes": ["The gradients are for atoms at rest. Vzz is the tensor's principal value of largest size. A coupling is the size of eQVzz/h, for the isotope's tabulated quadrupole moment Q (Stone, IAEA, INDC(NDS)-0833, 2021). A site's number counts its element's sites in the structure's order."], "caution": "Some of these results are doubtful; see the notes after them.", "structure": {"cell": {"a": 8.496, "b": 9.44, "c": 14.525}, "sites": [["Ba", "8h", 0, 0.2454, 0], ["Ca", "8f", 0.25, 0.25, 0.25], ["Cu", "8i", 0, 0, 0.333], ["Ge", "8i", 0, 0, 0.1739], ["Ge", "16n", 0.2452, 0, 0.4116]], "relaxed_in": "r²SCAN", "starting_structure": "a calculated one from the Open Quantum Materials Database"}, "values": {"sites": {"Ba": {"Vzz_1e21_V_per_m2": 2.77, "asymmetry": 0.24, "isotope": "137Ba", "quadrupole_coupling_size_MHz": 15.8, "highest_NQR_line_MHz": 7.98}, "Ca": {"Vzz_1e21_V_per_m2": 0.26, "asymmetry": 0.39, "isotope": "43Ca", "quadrupole_coupling_size_MHz": 0.26, "highest_NQR_line_MHz": 0.055}, "Cu": {"Vzz_1e21_V_per_m2": 4.44, "asymmetry": 0.04, "Vzz_axis": "along b", "isotope": "63Cu", "quadrupole_coupling_size_MHz": 23.6, "highest_NQR_line_MHz": 11.8}, "Ge1": {"Vzz_1e21_V_per_m2": 6.76, "asymmetry": 0.62, "isotope": "73Ge", "quadrupole_coupling_size_MHz": 32.0, "highest_NQR_line_MHz": 5.17}, "Ge2": {"Vzz_1e21_V_per_m2": 8.51, "asymmetry": 0.18, "isotope": "73Ge", "quadrupole_coupling_size_MHz": 40.3, "highest_NQR_line_MHz": 6.7}}}, "ground_state": {"method": "r²SCAN", "program": "dft", "energy_above_hull_meV_per_atom": 16, "magnetic_order": "none"}, "notes_on_the_results": {"notes": ["By Löwdin's projections, Cu's d orbitals hold 9.73 electrons, and dxy + dx²−y² − (dxz + dyz)/2 − dz² is −0.06, with z along the axis of Vzz. These counts move charge from anions to cations, so they compare only between sites with like neighbours, and to about 0.03 electron. A positive imbalance makes Vzz more positive, but uneven p orbitals, which aren't counted, often outweigh it.", "At Ba, Ca, Ge1 and Ge2, a coarser mesh of k-points may change the gradient by up to a quarter, or by 0.04 × 10²¹ V/m² where it is small."]}, "run_times": {"this_property": ["r²SCAN single point with electric field gradients, 2 runs (12 atoms): 10 s (360 k-points) and 20 s (720 k-points) on 16 vCPUs.", "r²SCAN single point (12 atoms, 360 k-points): 17 s on 16 vCPUs (AMD EPYC).", "Together these used 13 vCPU-minutes."]}}